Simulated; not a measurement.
{"formula": "CaAg2SiS4", "space_group": "I222", "property": "point defect", "of": {"defect": "S vacancy"}, "method": {"name": "r²SCAN supercell at one k-point, searched from several starting structures in PBEsol, corrected for its size, and set against HSE06's band edges", "program": "VASP 6.6.1, with our DFT code for the band edges and the permittivity, and pydefect 0.10.1 for the correction", "known_error": "Seven anion vacancies' levels were 0.6 eV from measured ones on average; formation energies were 0.5 eV off for Schottky and Frenkel pairs, nearly all in halides, and a like calculation of neutral oxygen vacancies was 0.8 eV off."}, "notes": ["Charges from +2 to 0 were calculated, in a supercell of 48 atoms whose images lie 10.0 Å apart. There, at one mean-value k-point, away from Γ, VASP relaxed eight defect structures with PBEsol, and then, with r²SCAN, the best at each charge that the defect held. A relaxation stops, often at its first step in the second functional, once it is predicted to gain under 4 meV more in the first or 8 meV in the second, and that gain is counted. One that runs out of steps may have up to 50 meV left. The size correction (after Kumagai and Oba) uses a static permittivity of 10.3 to 18.3 by axis.", "Only the nearest neighbours are listed, so longer bonds may be left out.", "The remaining notes are on the crystal's structure and ground state.", "r²SCAN puts Cu's and Ag's filled d levels too high, so such a compound's gap is typically 0.6 to 1.1 eV too narrow, and can close."], "caution": "Some of these results are doubtful; see the notes after them.", "values": {"host_band_gap_eV": 1.47, "stable_charges": [0], "further_charges_may_be_stable": true, "transition_levels": [], "formation_energy_with_fermi_level_at_valence_band_top_eV": {"+1": 2.42, "0": 1.46}, "formation_energy_with_fermi_level_in_mid_gap_eV": 1.46, "growth_for_these_energies": {"favours_the_defect": "most", "chemical_potentials_from_elements_at_0_K_eV": {"S": -0.53}, "in_equilibrium_with": ["the phases into which the crystal would decompose, in its place", "elemental Ag", "solid Ag₁₀Si₃S₁₁ from the Materials Project", "solid Ag₈SiS₆ from the Materials Project"]}, "opposite_growth": {"chemical_potentials_from_elements_at_0_K_eV": {"S": 0.0}, "in_equilibrium_with": ["the phases into which the crystal would decompose, in its place", "elemental S"], "adds_to_formation_energy_eV": 0.53}}, "structure": {"cell": {"a": 6.815, "b": 7.096, "c": 7.027}, "sites": [["Ag", "4g", 0, 0.2876, 0], ["Ca", "2b", 0.5, 0, 0], ["Si", "2c", 0, 0, 0.5], ["S", "8k", 0.1801, 0.1734, 0.3242]], "relaxed_in": "r²SCAN", "starting_structure": "a calculated one, made by putting other elements into a structure from the Materials Project or the Crystallography Open Database and relaxing it with the learned potential PET-OMat"}, "ground_state": {"method": "r²SCAN", "program": "our DFT code", "energy_above_hull_meV_per_atom": 32, "magnetic_order": "none"}, "notes_on_the_results": {"notes": ["The perfect crystal gains by a distortion that a defect or a carrier set off in another calculation, so it is probably unstable at 0 K, and these numbers are for the undistorted form.", "Aligned by the mean electrostatic potential, HSE06's valence-band top lies 0.42 eV below r²SCAN's, and its conduction-band bottom 0.16 eV above r²SCAN's, whose gap is 0.89 eV with the supercell's settings. Unless it is said below, a deep level stays put while those edges move, so its depth changes by that edge's shift.", "The defect is neutral at every Fermi level, with no level in the gap.", "At a charge of 0, one Ag atom nearby moves 1.9 Å towards the site, and then has 2 Si at 2.44 to 3.36 Å, 1 S at 2.53 Å, 2 Ag at 3.16 to 3.22 Å and 2 Ca at 3.47 Å.", "These energies put the crystal 32 meV per atom above its competing phases of other formulas, so it is taken as level with them, which narrows the chemical potentials' range or fixes them.", "No run was made at a negative charge, since the search stops where PBEsol shows no level of the defect's own for more electrons, so such a state isn't ruled out.", "With the Fermi level at the valence-band top, the formation energy is 2.77 eV at a charge of +2. By these runs that charge is never stable, and in a larger cell the defect may not keep it."]}, "run_times": {"this_property": ["Our DFT code, r²SCAN single point (8 atoms, 4×4×4 k-mesh): 6 s on 4 vCPUs (AMD EPYC 9R45).", "Our DFT code, HSE06 single point (8 atoms, 108 k-points): 38 s on 16 vCPUs (AMD EPYC).", "Our DFT code, r²SCAN single point with band energies (8 atoms, 108 k-points, bands at 4 k-points): 9 s on 4 vCPUs (AMD EPYC).", "Our DFT code, r²SCAN DFPT Γ-point phonons, permittivity and Born charges with their ground state (8 atoms, 5×5×5 k-mesh, further k-points of its own for the field's response): 46 s on 16 vCPUs (Intel Xeon).", "pydefect, finite-size charge corrections, 7 runs: 2 to 3 s each on 4 vCPUs, summing to 15 s.", "Its runs, timed or not, include those on the perfect crystal, and any on an element, but not those behind its hull of competing phases."]}}